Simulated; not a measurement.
{"formula": "C9H7AgBF4N7", "space_group": "P2_1/m", "property": "spin–orbit splittings at the band edges", "method": {"name": "r²SCAN with spin–orbit coupling", "program": "dft", "known_error": "In our tests on 11 semiconductors with no atom heavier than tellurium, r²SCAN's split-off energies were typically 5% under the measured ones (in Carrier and Wei, arXiv:cond-mat/0403409), while its gaps are usually too narrow, and its spin splittings have had only one test against measurement (Sakano et al., arXiv:1205.3005)."}, "notes": ["The bands, and so the gap, were made self-consistent with spin–orbit coupling, with no atom moved.", "The crystal has an inversion, which with time reversal keeps every level twofold, so no band's spins are split.", "Coordinates of k are in the reciprocal axes of the conventional cell.", "The remaining notes are on the crystal's structure and ground state.", "r²SCAN+rVV10 puts Cu's and Ag's filled d levels too high, so such a compound's gap is typically 0.6 to 1.1 eV too narrow, and can close."], "values": {"r²SCAN_gap_without_the_coupling_eV": 1.96, "r²SCAN_gap_with_the_coupling_eV": 1.94, "valence_top_at": "zone-boundary point k = (0, 0, 0.5)", "conduction_bottom_at": "zone-boundary point k = (0.5, 0, −0.5)", "valence_spin_splitting_meV": 0, "valence_spin_splitting_coefficient_α_eV_Å": 0, "conduction_spin_splitting_meV": 0, "conduction_spin_splitting_coefficient_α_eV_Å": 0}, "structure": {"cell": {"a": 5.572, "b": 14.155, "c": 7.602, "beta": 92.92}, "sites": [["Ag", "2a", 0, 0, 0], ["B", "2e", 0.0495, 0.25, 0.4301], ["C", "2e", 0.0365, 0.25, 0.9752], ["C", "4f", 0.3313, 0.1717, 0.8508], ["C", "4f", 0.3304, 0.0181, 0.3132], ["C", "4f", 0.3587, 0.5768, 0.2865], ["C", "4f", 0.4673, 0.5608, 0.759], ["N", "2e", 0.4478, 0.25, 0.8111], ["N", "4f", 0.1274, 0.1667, 0.9343], ["N", "4f", 0.3255, 0.0028, 0.8278], ["N", "4f", 0.4339, 0.0875, 0.7999], ["H", "2e", 0.8749, 0.25, 0.0483], ["H", "4f", 0.1907, 0.0529, 0.3819], ["H", "4f", 0.2542, 0.6366, 0.3246], ["H", "4f", 0.4184, 0.6346, 0.7592], ["F", "2e", 0.2371, 0.25, 0.3154], ["F", "2e", 0.8272, 0.25, 0.3342], ["F", "4f", 0.0639, 0.1692, 0.5377]], "relaxed_in": "r²SCAN+rVV10", "starting_structure": "a measured one from the Crystallography Open Database"}, "ground_state": {"method": "r²SCAN+rVV10", "program": "dft", "energy_above_hull_meV_per_atom": 246, "magnetic_order": "none"}, "notes_on_the_results": {"notes": ["Without the coupling, neither edge is a threefold level that lies clear of the other bands, so no split-off energy is given."]}, "run_times": {"this_property": ["r²SCAN single point, 2 runs (58 atoms): 8 s (16 k-points) and 16 s (64 k-points) on 16 vCPUs (AMD EPYC).", "r²SCAN single point with band energies, 2 runs (58 atoms, 16 k-points): 19 s (bands at 55 k-points) and 30 s (bands at 39 k-points) on 16 vCPUs (AMD EPYC).", "r²SCAN+SOC single point with band energies (58 atoms, 16 k-points, with a search for the band edges over many further k-points): 30 s on 16 vCPUs (AMD EPYC).", "Together these used 27 vCPU-minutes."]}}